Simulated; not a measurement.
{"reaction": "GeCl4(NHMe2) → GeCl4 + HNMe2", "what": "Loss of NHMe2 from tetrachloro(dimethylamine)germanium as a neutral molecule, in the gas", "ligands": {"NHMe2": "dimethylamine"}, "about": "Each species is calculated as one uncharged molecule in vacuum, in its lowest form found, whatever its form in a real solid, liquid or vapour. Molecules are chosen to fill series, and some have never been made.", "series": ["Loss of NHMe2 from MCl4(NHMe2) as a neutral molecule, in the gas", "Loss of L from GeCl4L as a neutral molecule, in the gas"], "method": {"program": "Our DFT code, in Gaussian basis sets, with all electrons and scalar relativity (X2C).", "structures": "Shapes, conformers and spins were searched with the learned potential OrbMol-v2. The lowest few of each spin were then relaxed in PBE0-D3(BJ), which also gave the harmonic vibrations. That used x2c-TZVPPall on C and H, and the energies' basis on other atoms.", "energies": "Single points on those structures, each with a search for lower electronic states, in x2c-TZVPPall (quadruple zeta from K on) with added diffuse functions, and with no counterpoise correction. Open shells are unrestricted, and so is a singlet where that lowers it. Each species has the spin that is lowest in ωB97M-V, which is the main method. ωB97M(2) is a double hybrid.", "CCSD(T)": "On restricted Hartree–Fock orbitals, in x2c-TZVPPall, plus MP2's change on going to x2c-QZVPPall with added diffuse functions. Hf to Hg instead have cc-pwCVTZ-PP and cc-pwCVQZ-PP, with core potentials. The valence is correlated, with any shells just under it, and the rest is frozen. It isn't extrapolated to a complete basis.", "ωB97M-V in PySCF": "A repeat in a second code, PySCF, on the same structures, in def2-TZVPPD, which has core potentials beyond Kr and otherwise no relativity.", "thermal_terms": "An ideal gas at 1 bar, of rigid rotors with PBE0-D3(BJ)'s unscaled harmonic vibrations. The entropy of modes under about 100 cm⁻¹ is damped by Grimme's formula. Only one conformer counts, so entropies and free energies of floppy molecules are rough. All the methods share these terms, and the spin–orbit shift.", "charges_and_bond_orders": "Intrinsic charges and spin populations come from our DFT code's own form of intrinsic atomic orbitals, and bond orders are Wiberg–Mayer indices in similar orbitals.", "spin_orbit_coupling": "Only degenerate radicals' first-order lowering is counted, from their PBE0 orbitals, or for a free atom from our DFT code's built-in PBE atom."}, "check_against_measurements": "This reaction counts as unchecked, as the check had too few cases like it. On 25 measured binding enthalpies of neutral ligands (mostly CO on transition metals, and amines and ethers on group 13), ωB97M-V is off by a mean of 13 kJ/mol (12%), and misses the marks that were set beforehand.", "check_of_the_search": "Of 139 random reactions that were searched again, with 2.5 times the effort and other random starts, 0 of 263 species and 2 of 32 saddles came out over 4 kJ/mol lower. The largest fall in a barrier was 41 kJ/mol (13%). The reaction enthalpies moved by a mean of 0.1 kJ/mol (0.04%). That leaves out 1 whose repeat hadn't ended.", "products_less_reactants": {"enthalpy_at_298_K_kJ_per_mol": {"ωB97M-V": 31.8, "PBE0-D3(BJ)": 32.7, "r²SCAN-D4": 33.8, "ωB97M(2)": 31.7, "CCSD(T)": 31.0, "ωB97M-V in PySCF": 36.7}, "agreement": "The 6 values agree on its sign. They span 6 kJ/mol, or 18% of ωB97M-V's.", "its_parts_kJ_per_mol": {"ωB97M-V electronic energy": 41.3, "spin–orbit shift": 0.0, "PBE0-D3(BJ) zero-point energy": -10.1, "heating to 298 K": 0.6}, "PBE0-D3(BJ)_entropy_at_298_K_J_per_mol_K": 162, "ωB97M-V_Gibbs_energy_at_1_bar_kJ_per_mol": {"298 K": -17, "500 K": -50, "700 K": -83}, "D3(BJ)_dispersion's_part_of_PBE0's_value_kJ_per_mol": 21.8}, "the_broken_bond_in_PBE0-D3(BJ)": {"ligand": "NHMe2", "distances_Å": {"Ge–N": 2.244}, "bond_order": 0.37, "relaxed_force_constant_N_per_m": 44, "ligand's_intrinsic_charge_e": 0.27, "ligand's_Bader_charge_e": 0.16, "electronic_energy_to_part_the_unrelaxed_fragments_kJ_per_mol": 129, "their_relaxation_afterwards_kJ_per_mol": {"the rest": -82, "the ligand": -4}}, "ceilings_on_the_rate": {"method": "A rough ceiling, as no path was searched: the equilibrium constant, times the rate at which the two products would rejoin if every collision of hard spheres 5 Å across did so, and at most kT/h. A barrier to rejoining, a change of spin or the need to line up makes the real rate lower, perhaps by powers of ten. It's the forward rate alone, in the high-pressure limit, so a small molecule at a reactor's pressure can be far slower, and a surface far faster. The rates aren't checked against measurements, and an error of 10 kJ/mol changes one 8-fold at 300 °C. The methods share their entropies, whose error can be tenfold too, and isn't in the spread.", "200 °C": "In every method it's at the cap that kT/h sets, 10^13.0 per s, so the energies don't limit it.", "300 °C": "In every method it's at the cap that kT/h sets, 10^13.1 per s, so the energies don't limit it.", "400 °C": "In every method it's at the cap that kT/h sets, 10^13.1 per s, so the energies don't limit it."}, "species": [{"species": "GeCl4(NHMe2)", "name": "tetrachloro(dimethylamine)germanium", "formula": "C2H7Cl4GeN", "spin": "singlet", "starts_relaxed": {"by the learned potential": 40, "by DFT, until clearly higher": 3}, "in_PBE0-D3(BJ)": {"bonds_to_the_centre": [{"ligand": "Cl", "count": 1, "distances_Å": {"Ge–Cl": 2.189}, "bond_order": 0.78, "relaxed_force_constant_N_per_m": 194, "ligand's_intrinsic_charge_e": -0.34}, {"ligand": "Cl", "count": 3, "distances_Å": {"Ge–Cl": 2.166}, "bond_order": 0.8, "relaxed_force_constant_N_per_m": 195, "ligand's_intrinsic_charge_e": -0.31}, {"ligand": "NHMe2", "count": 1, "distances_Å": {"Ge–N": 2.244}, "bond_order": 0.37, "relaxed_force_constant_N_per_m": 44, "ligand's_intrinsic_charge_e": 0.27}], "angles_degrees": {"Cl–Ge–Cl": [95, 96, 113, 122], "Cl–Ge–N": [85, 179]}, "centre's_charge_e": {"intrinsic": 1.01, "Bader": 1.99}, "dipole_moment_D": 6.31, "highest_filled_level_eV": -8.3, "orbital_gap_eV": 5.96, "zero_point_energy_kJ_per_mol": 268.1, "entropy_at_298_K_J_per_mol_K": 458, "strongest_harmonic_infrared_bands_[cm⁻¹,km/mol]": [[376, 85], [412, 136], [931, 49], [1033, 59], [3057, 70]], "atoms_Å": "Ge 0.000 0.000 0.000; Cl 1.684 1.215 -0.693; Cl 1.131 -1.832 0.237; Cl -1.220 0.378 -1.750; Cl -0.290 1.070 1.861; C -2.028 -2.408 -0.146; N -1.742 -1.237 0.688; C -2.972 -0.476 0.933; H -2.805 -3.023 0.315; H -2.377 -2.066 -1.119; H -1.127 -3.000 -0.278; H -1.369 -1.552 1.579; H -3.735 -1.121 1.376; H -3.340 -0.094 -0.018; H -2.768 0.357 1.598"}}, {"species": "GeCl4", "name": "germanium tetrachloride", "formula": "Cl4Ge", "spin": "singlet", "starts_relaxed": {"by the learned potential": 16, "by DFT, until clearly higher": 3}, "in_PBE0-D3(BJ)": {"bonds_to_the_centre": [{"ligand": "Cl", "count": 4, "distances_Å": {"Ge–Cl": 2.113}, "bond_order": 0.9, "relaxed_force_constant_N_per_m": 276, "ligand's_intrinsic_charge_e": -0.26}], "angles_degrees": {"Cl–Ge–Cl": [109, 110]}, "centre's_charge_e": {"intrinsic": 1.03, "Bader": 1.99}, "dipole_moment_D": 0.0, "highest_filled_level_eV": -9.67, "orbital_gap_eV": 7.15, "zero_point_energy_kJ_per_mol": 15.0, "entropy_at_298_K_J_per_mol_K": 348, "strongest_harmonic_infrared_bands_[cm⁻¹,km/mol]": [[167, 23], [456, 248]], "atoms_Å": "Ge 0.000 0.000 0.000; Cl -0.201 1.581 -1.387; Cl -1.105 0.449 1.744; Cl 2.038 -0.244 0.501; Cl -0.732 -1.786 -0.858"}}, {"species": "HNMe2", "name": "dimethylamine", "formula": "C2H7N", "smiles": "CNC", "spin": "singlet"}], "run_times": ["search over shapes, conformers and spins, with the learned potential OrbMol-v2, 3 runs (5 to 15 atoms): 16 to 110 s each on 4 vCPUs (AMD EPYC).", "PBE0-D3(BJ) relaxations and vibrations, in our DFT code (15 atoms): 387 s on 8 vCPUs (AMD EPYC).", "single points in four functionals, with PBE0's charges and bond orders, in our DFT code (15 atoms): 127 s on 8 vCPUs (AMD EPYC).", "PBE0-D3(BJ) relaxations and vibrations, in our DFT code, 2 runs (5 to 10 atoms): 17 to 120 s each on 4 vCPUs (AMD EPYC).", "single points in four functionals, with PBE0's charges and bond orders, in our DFT code, 2 runs (5 to 10 atoms): 26 to 28 s each on 4 vCPUs (AMD EPYC).", "CCSD(T) in a triple-zeta basis, and MP2 in a quadruple-zeta one, in our DFT code (15 atoms): 506 s on 16 vCPUs (AMD EPYC).", "CCSD(T) in a triple-zeta basis, and MP2 in a quadruple-zeta one, in our DFT code, 2 runs (5 to 10 atoms): 11 to 21 s each on 8 vCPUs (AMD EPYC).", "PBE0-D3(BJ) single points of the two unrelaxed fragments, in our DFT code (5 atoms): 16 s on 4 vCPUs (AMD EPYC)."]}